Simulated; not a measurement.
{"fragment": "SiBr", "formula": "SiBr", "face": "ZrSi₂(021)", "about": "Part of a network of reactions for the thermal atomic layer deposition of ZrSi2 on itself. The slab was cut from the crystal at rev-vdW-DF2's lattice (a = 3.698, b = 14.789, c = 3.674 Å), and is 8.9 Å thick, with its lowest 56% of atoms held and Si outermost. In rev-vdW-DF2 it had the lowest surface energy, by only 2.8%, of 36 endings of 9 low-index faces that aren't polar, each in its smallest cell, at chemical potentials midway between those of the film's equilibria with its two neighbouring solids. In rev-vdW-DF2's tests of this slab with Cl, CO and an adatom, a finer k-mesh than the energies' moved an energy of adsorption by up to 0.02 eV (1.3%), a wider cell (where the site was the same) by 0.03 eV (2.3%), and more held layers by 0.10 eV (7.1%), where the percentages are of those energies' mean size. By rev-vdW-DF2's static energies this ending would take up more Si even at the film's Si-poor limit, so a lone fragment here binds to a face that would probably be partly covered.", "method": "Plane-wave PAW DFT. rev-vdW-DF2 made the structures and vibrations, from starts that learned potentials proposed, and r²SCAN+rVV10, optB88-vdW and RPBE are single points on those structures. optB88-vdW is close kin to rev-vdW-DF2, so their agreement shows little, and RPBE has no dispersion, so it binds large fragments too weakly. A star marks what is adsorbed. Each fragment is alone in its cell on a clean face, where a film that grows is crowded and rough. Energies are electronic, with no zero-point energy unless they say so. The slab is Zr18Si36, with its lowest 30 atoms held, in a cell of 0.92 nm² by 25 Å, with a dipole correction. Its k-mesh is 2×2 shifted for structures and 3×3 for energies, which are extrapolated from a Gaussian smearing of 0.2 eV. Each energy had a search for lower electronic states. rev-vdW-DF2's also tested for a magnet, and the other methods have spin only where it found one. Free molecules and solids were relaxed in rev-vdW-DF2 too, in cells and meshes of their own, and each method has one cutoff for them and the slab. Atoms count as bonded within 1.22 times the sum of their covalent radii plus 0.1 Å, and hollows of different stacking aren't told apart. Wavenumbers are with the slab held still, so by the reduced mass the stretch of a bond to one of its atoms is too low, by up to about half where that atom is much the lighter.", "search": "The learned potential PET-MAD relaxed 40 starts, which were made by docking it at random sites. It then tried 16 changes to the lowest. Another learned potential relaxed 48 more starts. DFT relaxed 3 of the proposed structures.", "known_errors": ["Against 9 binding energies of H, O and small molecules on Ru, Rh and Ir, derived from measurements, the mean absolute error was 0.33 eV (29% of the mean size) in rev-vdW-DF2, 0.49 (43%) in r²SCAN+rVV10, 0.33 (29%) in optB88-vdW and 0.29 (25%) in RPBE. In rev-vdW-DF2, all of them were too strong. RPBE's error is mostly that of NH₃ and two alkanes, which it binds too weakly or not at all. In rev-vdW-DF2, 7 differences between them of over 0.2 eV (0.61 on average) were 25% off, and 100% had the right sign. So rev-vdW-DF2 missed our pass mark (0.2 eV and 25%, with differences under 50% off and 85% right in sign). Trends between faces are barely tested. No measured case had a halogen, a precursor or a large ligand, or was on Mo or a compound.", "A random 75 early fragments were searched again, about three times as hard and from another seed. In rev-vdW-DF2 that found a state over 0.1 eV lower (3% of a mean formation energy) in 6 of them, by at most 0.8 eV. The larger ones among them had had about 50 to 65 starts on PET-MAD, where later ones have 112."], "first_starts_that_became_something_else_on_PET-MAD": {"Br* + Si*": 13}, "formation_energy_eV": {"reaction": "SiH4(g) + HBr(g) → SiBr* + 2.5 H2(g)", "rev-vdW-DF2": -1.78, "r²SCAN+rVV10": -1.82, "optB88-vdW": -1.66, "RPBE": -1.36, "range": "0.46 eV, 28% of their mean size (0.16 eV without RPBE)", "signs": "agree"}, "in_rev-vdW-DF2": {"bonded": "Si to 3 Si and 2 Zr", "bonds_to_the_slab_Å": {"Si1–Si(s)": [2.41, 2.41, 2.73], "Si1–Zr(s)": [2.94, 2.94]}, "own_bonds_Å": {"Si1–Br2": 2.27}, "bader_charge_e": -0.31, "bader_charges_e": {"Si1": 0.32, "Br2": -0.63}, "work_function_eV": {"clean": 4.95, "with_it": 5.08}, "d_band_centre_of_the_bonded_atoms_when_clean_eV": 1.31, "largest_move_of_a_slab_atom_Å": 0.17, "wavenumbers_cm-1": "34 39 113 177 270 415", "poses_and_their_eV_above_it_on_the_structures_mesh": [["Si to 3 Si and 2 Zr", 0.0], ["Si to 2 Si and 2 Zr", 0.11], ["Si to 2 Si and 2 Zr; Br to 1 Zr", 0.42]], "structure_Å": "Si1 0.00 0.00 0.62; Br2 -0.16 0.11 2.87; Si(s) 0.28 -0.19 -2.10; Zr(s) -0.33 2.38 -1.09; Zr(s) -2.33 -0.60 -1.09; Si(s) -0.07 -2.14 -0.49; Si(s) 1.96 0.87 -0.49"}, "run_times": ["a search for a fragment's poses with the learned potential PET-MAD (56 atoms): 81 s on 16 vCPUs (AMD EPYC).", "relaxations with a learned potential, and not DFT (56 atoms): 8 s on one shared H100.", "rev-vdW-DF2 relaxation of a slab, 4 runs (54 to 56 atoms): 18 to 97 s each on 16 vCPUs (AMD EPYC, Intel Xeon).", "rev-vdW-DF2 single point on a slab, with a search for lower electronic states, 3 runs (54 to 56 atoms): 11 to 108 s each on 16 vCPUs (AMD EPYC).", "r²SCAN+rVV10 single point on a slab, with a search for lower electronic states, 2 runs (54 to 56 atoms): 90 to 105 s each on 16 vCPUs (Intel Xeon).", "optB88-vdW single point on a slab, with a search for lower electronic states, 2 runs (54 to 56 atoms): 39 to 50 s each on 16 vCPUs (Intel Xeon).", "RPBE single point on a slab, with a search for lower electronic states, 2 runs (54 to 56 atoms): 16 to 28 s each on 16 vCPUs (AMD EPYC, Intel Xeon).", "rev-vdW-DF2 force constants of an adsorbate by finite differences in the DFT code (56 atoms): 82 s on 16 vCPUs (AMD EPYC)."]}